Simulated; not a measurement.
{"formula": "SiC", "space_group": "F-43m", "property": "a dopant's or impurity's charge states, levels and formation energy", "of": {"defect": "interstitial Ti"}, "series": ["Guests between the atoms in SiC (F-43m)", "Ti between the atoms in different crystals"], "results": {"r²SCAN": {"method": {"name": "r²SCAN supercell at one k-point, searched from several starting structures in PBEsol, corrected for its size, and set against HSE06's band edges, with the energies of the states that are stable or nearly so from a larger supercell of 144 atoms", "program": "VASP 6.6.1 for the supercells and the alignment of the band edges, and our DFT code for the host's permittivities, gap in HSE06 and competing phases, with our own scripts for the search, the relaxations and the size correction", "known_error": "As it's run here, against 10 measured levels of interstitials (all in Si or Ge), this method was 0.08 eV off on average, or 7% of the gap (18% at worst), where guessing mid-gap is 27% off. Any that it didn't find in the gap (2) count as at its edge. That passed our mark. The tests of the method as it's run here weren't blind: the calculation, and our rules for which values count, were refined after results on those cases had been seen, though nothing was fitted to them. Formation energies were checked only for 8 interstitial 3d metals in Si, and were 0.43 eV (16%) from measured ones on average, and mostly too low.", "formation_energies": "They are VASP's, all lowered by 0.17 eV, which is our DFT code's difference from it on single points at a charge of +3, each with its own elements. That is because VASP's PAW files here are lighter."}, "values": {"host_band_gap_in_HSE06_eV": 2.23, "stable_charges": [4, 3, 2, 1, 0], "transition_levels": [{"charges": "+4/+3", "above_valence_band_eV": 0.9, "below_conduction_band_eV": 1.33}, {"charges": "+3/+2", "above_valence_band_eV": 1.3, "below_conduction_band_eV": 0.92}, {"charges": "+2/+1", "above_valence_band_eV": 1.75, "below_conduction_band_eV": 0.48}, {"charges": "+1/0", "above_valence_band_eV": 2.17, "below_conduction_band_eV": 0.06}], "formation_energy_with_fermi_level_at_valence_band_top_eV": {"+4": 2.77, "+3": 3.67, "+2": 4.97, "+1": 6.72, "0": 8.89, "-1": 11.61}, "formation_energy_with_fermi_level_in_mid_gap_eV": 7.01, "growth_for_these_energies": {"favours_the_defect": "most", "chemical_potentials_from_elements_at_0_K_eV": {"Ti": -1.51}, "in_equilibrium_with": ["solid TiSi from the Materials Project", "solid Ti₃SiC₂ from the Materials Project"]}, "unpaired_electrons": {"+4": 0, "+3": 1, "+2": null, "+1": null, "0": null}, "capture_of_a_carrier": {"charge_before": 2, "captures": "hole", "zero_phonon_line_eV": 1.3, "relaxation_energy_eV": 0.25, "mean_phonon_energy_meV": 94, "huang_rhys_factor": 2.7, "classical_barrier_to_nonradiative_capture_eV": 1.1, "emission_peak_if_radiative_eV": 1.05, "emission_width_at_300_K_eV": 0.37}}, "bader_charges": {"method": "Bader's partition of r²SCAN's density in our DFT code, on VASP's structures and spins, in units of e. They are usually much smaller than formal charges.", "by_the_cell's_charge": {"+4": {"guest": 1.58, "nearest_neighbours": [{"element": "C", "count": 4, "mean_charge": -2.5, "in_the_perfect_crystal": -2.89}]}, "+3": {"guest": 1.5, "nearest_neighbours": [{"element": "C", "count": 4, "mean_charge": -2.56, "in_the_perfect_crystal": -2.89}]}, "+2": {"guest": 1.38, "nearest_neighbours": [{"element": "C", "count": 4, "mean_charge": -2.62, "in_the_perfect_crystal": -2.89}]}, "+1": {"guest": 1.32, "nearest_neighbours": [{"element": "C", "count": 4, "mean_charge": -2.66, "in_the_perfect_crystal": -2.89}]}, "0": {"guest": 1.24, "nearest_neighbours": [{"element": "C", "count": 4, "mean_charge": -2.69, "in_the_perfect_crystal": -2.89}]}}}, "second_code": {"method": "Our DFT code repeated the stable states in r²SCAN as single points on VASP's structures and spins, with its own PAW files and its own energies of the elements. It then searched each for a lower electronic state, with the spin free and the atoms held. The structures, the band edges, any change in a larger supercell and any hydrogen-like estimate are taken from the first calculation, so those aren't checked.", "levels_above_valence_band": {"(+4/+3)": {"VASP_eV": 0.9, "dft_eV": 0.92, "difference_as_percent_of_the_gap": 1.1}, "(+3/+2)": {"VASP_eV": 1.3, "dft_eV": 1.32, "difference_as_percent_of_the_gap": 0.8}, "(+2/+1)": {"VASP_eV": 1.75, "dft_eV": 1.76, "difference_as_percent_of_the_gap": 0.4}, "(+1/0)": {"VASP_eV": 2.17, "dft_eV": 2.18, "difference_as_percent_of_the_gap": 0.3}}, "formation_energy_from_the_elements_in_mid_gap": {"VASP_eV": 5.66, "dft_eV": 5.5, "difference_as_percent": -2.9}, "search_by_charge": {"+4": "It found no state more than 0.05 eV lower.", "+3": "It found no state more than 0.05 eV lower.", "+2": "It found no state more than 0.05 eV lower.", "+1": "It found no state more than 0.05 eV lower.", "0": "It found no state more than 0.05 eV lower."}}, "g0w0": {"method": "Our DFT code ran G₀W₀ from r²SCAN, without spin–orbit coupling, on the host's own cell, with a k-mesh of 6×6×6, and on the defect's closed shells, with the supercell's 72 sites and one k-point. A closed shell's quasiparticle gives the level with the atoms held, and our own code corrects that for the cell's size, taking its charge as a point. VASP's energy of the relaxation that follows is added where an electron leaves, and subtracted where one arrives. A level that takes several electrons at once is the mean of its steps. These levels weren't converged in the cell's size or checked against measurements, and a d or f level can depend strongly on the functional from which G₀W₀ starts.", "host's_gap_eV": 2.59, "levels": {"(+4/+3)": {"r²SCAN's_level_as_percent_of_HSE06's_gap": 40, "G₀W₀'s_level_above_its_valence_band_eV": 0.85, "as_percent_of_its_gap": 33, "steps": [{"from_charge": 4, "to_charge": 3, "G₀W₀'s_level_with_the_atoms_held_eV": 0.85, "r²SCAN's_relaxation_energy_eV": 0.2, "change_in_a_larger_supercell_eV": 0.2}]}, "(+1/0)": {"r²SCAN's_level_as_percent_of_HSE06's_gap": 97, "G₀W₀'s_level_above_its_valence_band_eV": 2.45, "as_percent_of_its_gap": 95, "steps": [{"from_charge": 0, "to_charge": 1, "G₀W₀'s_level_with_the_atoms_held_eV": 2.35, "r²SCAN's_relaxation_energy_eV": 0.14, "change_in_a_larger_supercell_eV": -0.04}]}}}}, "HSE06": {"method": {"name": "HSE06 supercell at one k-point, with the atoms relaxed from where r²SCAN left them after a search in PBEsol, and corrected for its size, with r²SCAN's changes of energy in a larger supercell of 144 atoms", "program": "Our DFT code, after the semilocal runs in VASP 6.6.1, with our own scripts for the search, the relaxations and the size correction", "known_error": "As it's run here, against 9 measured levels of interstitials (all in Si or Ge), this method was 0.13 eV off on average, or 12% of the gap (28% at worst), where guessing mid-gap is 26% off. Any that it didn't find in the gap (2) count as at its edge. That missed our pass mark, since it lacked over a fifth of the levels. It gave no value for 1 more. The tests of the method as it's run here weren't blind: the calculation, and our rules for which values count, were refined after results on those cases had been seen, though nothing was fitted to them."}, "values": {"host_band_gap_eV": 2.23, "stable_charges": [4, 3, 2, 1, 0], "transition_levels": [{"charges": "+4/+3", "above_valence_band_eV": 0.8, "below_conduction_band_eV": 1.42}, {"charges": "+3/+2", "above_valence_band_eV": 1.2, "below_conduction_band_eV": 1.02}, {"charges": "+2/+1", "above_valence_band_eV": 1.66, "below_conduction_band_eV": 0.56}, {"charges": "+1/0", "above_valence_band_eV": 2.11, "below_conduction_band_eV": 0.12}]}}, "DD-RSH-CAM": {"method": {"name": "DD-RSH-CAM supercell at one k-point, with the atoms relaxed from where r²SCAN left them after a search in PBEsol, and corrected for its size, with r²SCAN's changes of energy in a larger supercell of 144 atoms", "program": "Our DFT code, after the semilocal runs in VASP 6.6.1, with our own scripts for the search, the relaxations and the size correction", "known_error": "As it's run here, against 9 measured levels of interstitials (all in Si or Ge), this method was 0.23 eV off on average, or 20% of the gap (54% at worst), and mostly too high, where guessing mid-gap is 26% off. Any that it didn't find in the gap (2) count as at its edge. That missed our pass mark, since it lacked over a fifth of the levels. It gave no value for 1 more. The tests of the method as it's run here weren't blind: the calculation, and our rules for which values count, were refined after results on those cases had been seen, though nothing was fitted to them."}, "values": {"host_band_gap_eV": 2.44, "stable_charges": [4, 3, 2, 1, 0], "transition_levels": [{"charges": "+4/+3", "above_valence_band_eV": 0.92, "below_conduction_band_eV": 1.52}, {"charges": "+3/+2", "above_valence_band_eV": 1.34, "below_conduction_band_eV": 1.11}, {"charges": "+2/+1", "above_valence_band_eV": 1.78, "below_conduction_band_eV": 0.67}, {"charges": "+1/0", "above_valence_band_eV": 2.22, "below_conduction_band_eV": 0.22}], "capture_of_a_carrier": {"charge_before": 2, "captures": "hole", "zero_phonon_line_eV": 1.34, "relaxation_energy_eV": 0.25, "mean_phonon_energy_meV": 94, "huang_rhys_factor": 2.6, "classical_barrier_to_nonradiative_capture_eV": 1.21, "emission_peak_if_radiative_eV": 1.09, "emission_width_at_300_K_eV": 0.37}}}}, "formation_energy_from_the_elements_in_mid_gap": {"about": "The guest comes from its element at 0 K, and any atom that it replaces returns to its own, so no compound limits their chemical potentials. The Fermi level is in the middle of HSE06's gap, and each method has its own lowest charge there. The elements have r²SCAN's structures and magnetic orders in each method, but for weak moments and moves worth under 0.05 eV, and any change that r²SCAN found in a larger supercell is added in each. Unless it's noted otherwise, the r²SCAN and rev-vdW-DF2 values are VASP's, shifted by our DFT code's difference from it on single points in r²SCAN. The HSE06 value comes from the same code and supercells as its levels, with no dispersion forces. The rev-vdW-DF2 value comes from single points in VASP on r²SCAN's structures and spins, at each charge within 0.5 eV of the lowest in r²SCAN. HSE06's and rev-vdW-DF2's formation energies haven't been checked against measurements. HSE06's value rests on elemental Ti, and a hybrid is poorly suited to a metal with partly filled d bands.", "r²SCAN": {"program": "VASP, shifted towards our DFT code", "charge": 3, "energy_eV": 5.5}, "HSE06": {"program": "our DFT code", "charge": 3, "energy_eV": 5.46, "by_charge_with_fermi_level_at_valence_band_top_eV": {"+4": 1.31, "+3": 2.12, "+2": 3.32, "+1": 4.98, "0": 7.09}}, "rev-vdW-DF2": {"program": "VASP, shifted towards our DFT code", "charge": 3, "energy_eV": 5.41}, "agreement": {"on_the_sign": "they agree", "spread_eV": 0.09, "spread_as_percent_of_the_mean_size": 2}}, "explaining_quantities": {"about": "These are for the first supercell, and the charges that came out stable, except those whose energy is only an estimate. Each functional relaxes from the last one's structure, and stops once it's predicted to gain under 8 meV more (16 in r²SCAN, after its first step), so distances may be a few hundredths of an Å off its own minimum, or still the last one's. One k-point can split bonds that should be equal, by as much as 6% for a soft centre in a narrow gap, and so a splitting of that size doesn't show a real distortion. A guest's move off its site may be false too. Orbitals are Kohn–Sham ones at the supercell's one k-point, which misses the band edges, and count from that functional's own valence-band top with no correction for the cell's charge, so they aren't transition levels. The nearest atoms needn't all be bonded.", "host_band_edges_on_r²SCAN's_structure_with_the_mean_potentials_aligned": {"r²SCAN": {"valence_band_top_eV": 0.0, "conduction_band_bottom_eV": 1.72}, "HSE06": {"valence_band_top_eV": -0.49, "conduction_band_bottom_eV": 1.74}}, "host_static_permittivity_in_r²SCAN_principal_values": [9.9, 9.9, 9.9], "r²SCAN": {"moments_and_shares": "within VASP's atomic spheres", "by_charge": {"+4": {"no_atom_moved_in_this_functional": true, "nearest_atoms_Å": {"C": [1.92, 1.92, 1.93, 1.93]}, "largest_move_of_a_host_atom_Å": 0.24, "the_cell's_moment_μB": 0, "highest_filled_orbital": {"eV": -0.47, "percent_on_the_guest": 3}, "lowest_empty_orbital": {"eV": 1.51, "percent_on_the_guest": 44}}, "+3": {"nearest_atoms_Å": {"C": [1.94, 1.94, 1.95, 1.95], "Si": [2.39, 2.4, 2.4, 2.41, 2.41, 2.42]}, "largest_move_of_a_host_atom_Å": 0.25, "the_cell's_moment_μB": 1, "moment_on_the_guest_μB": 0.28, "highest_filled_orbital": {"eV": 1.36, "percent_on_the_guest": 46}, "lowest_empty_orbital": {"eV": 1.67, "percent_on_the_guest": 49}}, "+2": {"is_settled": false, "nearest_atoms_Å": {"C": [1.93, 1.93, 2.0, 2.01], "Si": [2.37, 2.39, 2.39, 2.39, 2.39, 2.4]}, "largest_move_of_a_host_atom_Å": 0.25, "the_cell's_moment_μB": 2, "moment_on_the_guest_μB": 0.61, "highest_filled_orbital": {"eV": 1.46, "percent_on_the_guest": 54}, "lowest_empty_orbital": {"eV": 1.79, "percent_on_the_guest": 37}}, "+1": {"is_settled": false, "nearest_atoms_Å": {"C": [1.91, 1.95, 2.01, 2.03], "Si": [2.37, 2.38, 2.38, 2.39]}, "largest_move_of_a_host_atom_Å": 0.27, "the_cell's_moment_μB": 1, "moment_on_the_guest_μB": 0.37, "highest_filled_orbital": {"eV": 1.64, "percent_on_the_guest": 38}, "lowest_empty_orbital": {"eV": 1.99, "percent_on_the_guest": 42}}, "0": {"is_settled": false, "nearest_atoms_Å": {"C": [1.91, 1.94, 2.03, 2.07], "Si": [2.37, 2.37, 2.37, 2.38]}, "largest_move_of_a_host_atom_Å": 0.28, "the_cell's_moment_μB": 0, "highest_filled_orbital": {"eV": 1.79, "percent_on_the_guest": 48}, "lowest_empty_orbital": {"eV": 2.13, "percent_on_the_guest": 40}}}}, "HSE06": {"moments_and_shares": "Hirshfeld's and Voronoi's, in our DFT code", "by_charge": {"+4": {"nearest_atoms_Å": {"C": [1.91, 1.91, 1.91, 1.91]}, "largest_move_of_a_host_atom_Å": 0.25, "the_cell's_moment_μB": 0, "highest_filled_orbital": {"eV": -0.49, "percent_on_the_guest": 1}, "lowest_empty_orbital": {"eV": 2.13, "percent_on_the_guest": 15}}, "+3": {"nearest_atoms_Å": {"C": [1.91, 1.92, 1.93, 1.94]}, "largest_move_of_a_host_atom_Å": 0.25, "the_cell's_moment_μB": 1, "moment_on_the_guest_μB": 0.27, "highest_filled_orbital": {"eV": 1.52, "percent_on_the_guest": 21}, "lowest_empty_orbital": {"eV": 2.27, "percent_on_the_guest": 12}}, "+2": {"nearest_atoms_Å": {"C": [1.9, 1.91, 1.99, 2.0]}, "largest_move_of_a_host_atom_Å": 0.26, "the_cell's_moment_μB": 2, "moment_on_the_guest_μB": 0.59, "highest_filled_orbital": {"eV": 1.57, "percent_on_the_guest": 25}, "lowest_empty_orbital": {"eV": 2.38, "percent_on_the_guest": 11}}, "+1": {"nearest_atoms_Å": {"C": [1.89, 1.92, 2.0, 2.03]}, "largest_move_of_a_host_atom_Å": 0.28, "the_cell's_moment_μB": 1, "moment_on_the_guest_μB": 0.36, "highest_filled_orbital": {"eV": 1.87, "percent_on_the_guest": 14}, "lowest_empty_orbital": {"eV": 2.6, "percent_on_the_guest": 13}}, "0": {"nearest_atoms_Å": {"C": [1.88, 1.92, 2.02, 2.07]}, "largest_move_of_a_host_atom_Å": 0.28, "the_cell's_moment_μB": 0, "highest_filled_orbital": {"eV": 1.97, "percent_on_the_guest": 22}, "lowest_empty_orbital": {"eV": 2.73, "percent_on_the_guest": 11}}}}, "DD-RSH-CAM": {"moments_and_shares": "Hirshfeld's and Voronoi's, in our DFT code", "by_charge": {"+4": {"nearest_atoms_Å": {"C": [1.9, 1.91, 1.91, 1.91]}, "largest_move_of_a_host_atom_Å": 0.25, "the_cell's_moment_μB": 0, "highest_filled_orbital": {"eV": -0.5, "percent_on_the_guest": 1}, "lowest_empty_orbital": {"eV": 2.4, "percent_on_the_guest": 13}}, "+3": {"nearest_atoms_Å": {"C": [1.92, 1.92, 1.94, 1.94], "Si": [2.4]}, "largest_move_of_a_host_atom_Å": 0.25, "the_cell's_moment_μB": 1, "moment_on_the_guest_μB": 0.27, "highest_filled_orbital": {"eV": 1.47, "percent_on_the_guest": 20}, "lowest_empty_orbital": {"eV": 2.53, "percent_on_the_guest": 11}}, "+2": {"nearest_atoms_Å": {"C": [1.91, 1.92, 1.99, 2.0], "Si": [2.39, 2.39]}, "largest_move_of_a_host_atom_Å": 0.26, "the_cell's_moment_μB": 2, "moment_on_the_guest_μB": 0.58, "highest_filled_orbital": {"eV": 1.52, "percent_on_the_guest": 23}, "lowest_empty_orbital": {"eV": 2.63, "percent_on_the_guest": 10}}, "+1": {"nearest_atoms_Å": {"C": [1.89, 1.93, 2.0, 2.02]}, "largest_move_of_a_host_atom_Å": 0.28, "the_cell's_moment_μB": 1, "moment_on_the_guest_μB": 0.37, "highest_filled_orbital": {"eV": 1.82, "percent_on_the_guest": 13}, "lowest_empty_orbital": {"eV": 2.85, "percent_on_the_guest": 11}}, "0": {"nearest_atoms_Å": {"C": [1.89, 1.92, 2.02, 2.05]}, "largest_move_of_a_host_atom_Å": 0.28, "the_cell's_moment_μB": 0, "highest_filled_orbital": {"eV": 1.93, "percent_on_the_guest": 20}, "lowest_empty_orbital": {"eV": 2.98, "percent_on_the_guest": 10}}}}}, "structure": {"host": {"relaxed_in": "r²SCAN", "relaxed_by": "our DFT code", "cell": {"a": 4.357}, "sites": [["Si", "4a", 0, 0, 0], ["C", "4c", 0.25, 0.25, 0.25]], "starting_structure": "a measured one from the Crystallography Open Database"}, "defect_in_r²SCAN": {"supercell_vectors_Å": [[0.0, -4.357, 8.713], [8.713, 0.0, 4.357], [-4.357, 8.713, 0.0]], "the_16_nearest_atoms_from_the_guest_by_charge_Å": {"+4": [["C", -1.11, -1.11, -1.11], ["C", 1.11, -1.11, 1.11], ["C", 1.11, 1.11, -1.11], ["C", -1.1, 1.12, 1.11], ["Si", -0.01, -2.41, 0.01], ["Si", 0.0, 0.0, -2.41], ["Si", -2.41, 0.01, 0.01], ["Si", 2.42, 0.01, -0.01], ["Si", 0.0, 0.02, 2.42], ["Si", 0.01, 2.42, 0.0], ["C", 1.11, -3.3, -1.11], ["C", -1.11, -1.1, 3.3], ["C", 3.3, 1.12, 1.11], ["C", -1.12, 1.11, -3.31], ["C", -3.3, 1.13, -1.1], ["C", -1.1, 3.31, -1.12]], "+3": [["C", -1.12, 1.13, 1.11], ["C", 1.13, 1.12, -1.12], ["C", -1.13, -1.12, -1.12], ["C", 1.14, -1.12, 1.13], ["Si", 0.0, -2.39, 0.0], ["Si", -2.4, -0.02, 0.0], ["Si", 0.01, -0.02, 2.4], ["Si", 2.4, -0.03, 0.0], ["Si", -0.01, -0.04, -2.41], ["Si", 0.01, 2.42, -0.01], ["C", -3.3, 1.11, -1.1], ["C", 3.3, 1.1, 1.1], ["C", -1.11, 1.09, -3.3], ["C", 1.1, -3.31, -1.11], ["C", 1.11, 1.1, 3.3], ["C", -1.11, 3.3, -1.13]], "+2, not settled": [["C", -1.12, 1.11, 1.11], ["C", 1.12, 1.11, -1.12], ["C", -1.15, -1.18, -1.14], ["C", 1.15, -1.18, 1.14], ["Si", 0.0, -2.37, 0.0], ["Si", 2.39, -0.07, 0.03], ["Si", -2.39, -0.06, -0.03], ["Si", 0.05, -0.07, 2.39], ["Si", -0.04, -0.08, -2.39], ["Si", 0.01, 2.4, -0.01], ["C", 3.3, 1.08, 1.1], ["C", 1.13, 3.28, 1.11], ["C", -1.11, 3.29, -1.13], ["C", -3.3, 1.08, -1.11], ["C", -1.12, 1.07, -3.31], ["C", 1.12, 1.08, 3.31]], "+1, not settled": [["C", -1.12, 1.11, 1.09], ["C", 1.14, 1.1, -1.14], ["C", -1.14, -1.18, -1.15], ["C", 1.18, -1.2, 1.14], ["Si", 0.03, -2.37, 0.0], ["Si", 0.09, -0.12, 2.38], ["Si", 2.38, -0.11, 0.01], ["Si", -2.38, -0.1, -0.05], ["Si", -0.01, -0.1, -2.4], ["Si", 0.03, 2.4, -0.04], ["C", 1.15, 3.27, 1.1], ["C", 3.31, 1.05, 1.08], ["C", -3.29, 1.07, -1.13], ["C", 1.14, 1.06, 3.29], ["C", -1.1, 3.27, -1.15], ["C", -1.1, 1.05, -3.31]], "0, not settled": [["C", -1.13, 1.1, 1.08], ["C", 1.12, 1.09, -1.15], ["C", -1.15, -1.22, -1.15], ["C", 1.18, -1.25, 1.14], ["Si", 0.11, -0.14, 2.36], ["Si", 2.36, -0.14, 0.04], ["Si", 0.03, -2.37, 0.01], ["Si", -2.38, -0.12, -0.07], ["Si", 0.03, 2.39, -0.04], ["Si", -0.03, -0.12, -2.4], ["C", 1.15, 3.26, 1.1], ["C", 3.31, 1.03, 1.08], ["C", -1.11, 3.26, -1.15], ["C", 1.14, 1.05, 3.29], ["C", -3.3, 1.05, -1.13], ["C", -1.11, 1.04, -3.32]]}}}, "notes": {"on all the methods": ["Charges from +4 to −2 were calculated, in a supercell of 72 atoms whose images lie 9.7 Å apart. There, at one mean-value k-point, away from Γ, VASP relaxed 100 defect structures with PBEsol, and then, with r²SCAN, the best at each charge that the defect held. A relaxation stops, often at its first step in the second functional, once it is predicted to gain under 4 meV more in the first or 8 meV in the second (16 after its first step), and that gain is counted. One that runs out of steps may have up to 50 meV left. The size correction (after Kumagai and Oba) uses a static permittivity of 9.9. Of the structures in PBEsol, 72 began from random places, at charges of +4, +3, +2, +1, 0 and −1. Where PBEsol left other forms near the best there, the lowest few were relaxed in r²SCAN too. That stage found no clearly lower state that is counted.", "Only its likeliest places and some random ones were calculated, so a lower one may have been missed.", "A guest that takes a host atom's site, and leaves that atom between the others, can count as this defect too, but the search often misses such forms. The values aren't compared with those of the two as separate defects, which may cost less.", "Only the nearest neighbours are listed, so longer bonds may be left out.", "Every value leaves out spin–orbit coupling, which in r²SCAN hardly changes the host's gap.", "The host was relaxed with its symmetry kept. On a coarser k-mesh that both codes took, VASP's gap with the supercell's PAW files differs from our DFT code's in HSE06 by +0.004 eV (+0.2%), and in DD-RSH-CAM by +0.025 eV (+1.0%).", "DD-RSH-CAM's share of exact exchange comes from the electronic permittivity in r²SCAN, and wasn't made self-consistent. Fitted to the screening in the random-phase approximation on r²SCAN's bands, its inverse range is 1.45 Å⁻¹.", "The search can still miss a lower structure. In 91 settled defects of a random sample, twelve further random starting structures at each charge that they held lowered the least energy at some Fermi level by over 0.1 eV in 11, in r²SCAN's first supercell. The median of those falls was 0.4 eV (17% of the gap), and the largest 1.9 eV. Counting unstable charges too, 27 of 424 states fell by over 0.1 eV. This record's values include no such further random structures.", "To scale any error here, 0.1 eV is 4.5% of this crystal's gap in HSE06. The tests and other runs of ours that the methods' notes cite mostly used earlier builds of the programs."], "on r²SCAN": ["Aligned by the mean electrostatic potential, HSE06's valence-band top lies 0.49 eV below r²SCAN's, and its conduction-band bottom 0.01 eV above r²SCAN's, whose gap is 1.72 eV with the supercell's settings. Unless it is said below, a deep level stays put while those edges move, so its depth changes by that edge's shift.", "With r²SCAN, VASP also relaxed the states that are stable or nearly so in a larger supercell, of 144 atoms whose images lie 12.7 Å apart, and corrected them likewise. That changed their energies by −0.35 eV at +4, −0.15 eV at +3, −0.01 eV at +2, +0.04 eV at +1 and 0.00 eV at 0. The results include those changes, while the structures and the relaxation that follows a capture are the first cell's. Any other charge takes the change of the nearest one that was repeated. Counting from the valence-band top, the first cell alone gave (+4/+3) at 0.70 eV; (+3/+2) at 1.16 eV; (+2/+1) at 1.70 eV; (+1/0) at 2.21 eV. A still larger cell might move (+4/+3), (+3/+2) and the formation energy by up to as much again, either way.", "No negative state was found to be stable in the gap (though the crossing (0/−1) lies only 0.49 eV inside the conduction band).", "At a charge of +4, it has 4 C at 1.92 Å. At a charge of +3, with one unpaired electron and 56% of the atoms' spin on one Ti, it has 4 C at 1.95 Å. At a charge of +2, with two unpaired electrons and 58% of the atoms' spin on one Ti, it has 4 C at 1.93 to 2.01 Å. At a charge of +1, with one unpaired electron and 63% of the atoms' spin on one Ti, it has 4 C at 1.91 to 2.03 Å. At a charge of 0, it has 4 C at 1.91 to 2.07 Å.", "From its element at 0 K, whatever else that would form, it costs 1.51 eV less.", "At a charge of +2 the defect can capture a hole from the valence-band top, which frees 1.30 eV. The atoms then move, by 0.6 amu^½ Å in mass-weighted distance, and give 0.25 eV to phonons, so the emission peaks at 1.05 eV. Of that relaxation, 0.09 eV is the correction for the cell's size, mostly for the ions' polarisation beyond it. The motion and its forces are only those within the cell. By the forces that set off that motion, the phonons' mean energy is 94 meV, and so the Huang–Rhys factor is 2.7. That makes the band 0.36 eV wide at half its height in the cold, and 0.37 eV at 300 K. The two states' parabolas cross 1.1 eV up, which is the classical barrier to capture without light. Any error in HSE06's gap passes into these energies. Stiff modes rule the phonons' mean energy, so the Huang–Rhys factor is a lower bound. This isn't the light of a transition within Ti's own d or f shells, which wasn't calculated. In our tests of an earlier version of this method in GaN, emission peaks were 0.15 to 0.9 eV too low, or 4 to 26% of its gap.", "Where Ti has a partly filled d or f shell, its levels are less sure, since r²SCAN misplaces such a shell. The spin isn't settled, since in the first supercell, with no unpaired electrons the charge of +2 lies only about 0.09 eV higher than with two; and with three unpaired electrons the charge of +1 lies only about 0.08 eV higher than with one; and with two unpaired electrons the charge of 0 lies only about 0.02 eV higher than with none.", "With the Fermi level at the valence-band top, the formation energy is 14.74 eV at a charge of −2. By these runs that charge is never stable, and in a larger cell the defect may not keep it.", "The size correction reaches 4.2 eV in the first supercell, so the energy at a charge of +4 and +3 is less sure.", "The chemical potentials rest on energies at 0 K in r²SCAN, by our DFT code, of the elements, the host and any competing phases, each relaxed within its symmetry and searched for lower magnetic states in small cells. Those phases were picked from lists of known and predicted crystals by earlier calculations and learned potentials' estimates, so one may have been missed. Unmeasured cells that seem to be only the host with a little of the guest weren't counted."], "on HSE06": ["Our DFT code then relaxed the perfect cell and twelve of the defect's structures in HSE06, on the same lattice. The perfect cell's atoms hardly moved. The valence-band top is the perfect cell's highest level, moved by HSE06's step from its k-point to the true top, and the gap of 2.2 eV is HSE06's by our DFT code.", "At each structure's end our DFT code searched for a lower electronic state, with the net spin free. The atoms were held in that search, so it can miss a state that is lower only once they have moved. For the states that count it found none more than 0.03 eV lower.", "With r²SCAN, VASP also relaxed the states that are stable or nearly so in a larger supercell, of 144 atoms whose images lie 12.7 Å apart, and corrected them likewise. That changed their energies by −0.35 eV at +4, −0.15 eV at +3, −0.01 eV at +2, +0.04 eV at +1 and 0.00 eV at 0. HSE06 wasn't run in that cell, and its energies at those charges are given the same changes. A still larger cell might move a level by up to as much again, either way. Any other charge takes the change of the nearest one that was repeated.", "As the Fermi level rises through the gap, the defect's charge goes from +4 to +3, then +2, then +1, then 0. (+4/+3) lies 0.80 eV above the valence-band top and 1.42 eV below the conduction-band bottom. (+3/+2) lies 1.20 eV above the valence-band top and 1.02 eV below the conduction-band bottom. (+2/+1) lies 1.66 eV above the valence-band top and 0.56 eV below the conduction-band bottom. (+1/0) lies 2.11 eV above the valence-band top and 0.12 eV below the conduction-band bottom. No negative state was found to be stable in the gap (though the crossing (0/−1) lies only 0.41 eV inside the conduction band).", "Counting from the valence-band top, the study from r²SCAN's energies, in the same gap, has (+4/+3) at 0.90 eV; (+3/+2) at 1.30 eV; (+2/+1) at 1.75 eV; (+1/0) at 2.17 eV.", "At a charge of +4, it has 4 C at 1.91 Å. At a charge of +3, with one unpaired electron, it has 4 C at 1.91 to 1.94 Å. At a charge of +2, with two unpaired electrons, it has 4 C at 1.90 to 2.00 Å. At a charge of +1, with one unpaired electron and 36% of the atoms' spin on one Ti, it has 4 C at 1.89 to 2.03 Å. At a charge of 0, it has 4 C at 1.88 to 2.07 Å.", "The defect's own relaxation in HSE06 gained 0.01 eV at +4, 0.01 eV at +3, 0.01 eV at +2, 0.01 eV at +1, 0.02 eV at 0, 0.01 eV at −1 and 0.01 eV at −2.", "At a charge of +2 the defect can capture a hole from the valence-band top, which frees 1.20 eV. The atoms then move, by 0.6 amu^½ Å in mass-weighted distance, and give 0.24 eV to phonons, so the emission peaks at 0.96 eV. Of that relaxation, 0.09 eV is the correction for the cell's size, mostly for the ions' polarisation beyond it. The motion and its forces are only those within the cell. By the forces that set off that motion, the phonons' mean energy is 94 meV, and so the Huang–Rhys factor is 2.5. That makes the band 0.35 eV wide at half its height in the cold, and 0.36 eV at 300 K. The two states' parabolas cross 0.97 eV up, which is the classical barrier to capture without light. Any error in HSE06's gap passes into these energies. Stiff modes rule the phonons' mean energy, so the Huang–Rhys factor is a lower bound. This isn't the light of a transition within Ti's own d or f shells, which wasn't calculated. This hybrid's light, as it's calculated here, wasn't checked against measurement.", "Where Ti has a partly filled d or f shell, its levels are less sure, since its starting structures and spins come from semilocal functionals, and a hybrid too can misplace such a shell."], "on DD-RSH-CAM": ["Our DFT code then relaxed the perfect cell and twelve of the defect's structures in DD-RSH-CAM, on the same lattice. The perfect cell's atoms hardly moved. The valence-band top is the perfect cell's highest level, moved by DD-RSH-CAM's step from its k-point to the true top, and the gap of 2.4 eV is DD-RSH-CAM's by our DFT code. DD-RSH-CAM's share of exact exchange falls from 100% at short range to 15% at long range, which is the inverse of the crystal's electronic permittivity, and is half way between at 0.3 Å.", "At each structure's end our DFT code searched for a lower electronic state, with the net spin free. The atoms were held in that search, so it can miss a state that is lower only once they have moved. For the states that count it found none more than 0.03 eV lower.", "With r²SCAN, VASP also relaxed the states that are stable or nearly so in a larger supercell, of 144 atoms whose images lie 12.7 Å apart, and corrected them likewise. That changed their energies by −0.35 eV at +4, −0.15 eV at +3, −0.01 eV at +2, +0.04 eV at +1 and 0.00 eV at 0. DD-RSH-CAM wasn't run in that cell, and its energies at those charges are given the same changes. A still larger cell might move a level by up to as much again, either way. Any other charge takes the change of the nearest one that was repeated.", "As the Fermi level rises through the gap, the defect's charge goes from +4 to +3, then +2, then +1, then 0. (+4/+3) lies 0.92 eV above the valence-band top and 1.52 eV below the conduction-band bottom. (+3/+2) lies 1.34 eV above the valence-band top and 1.11 eV below the conduction-band bottom. (+2/+1) lies 1.78 eV above the valence-band top and 0.67 eV below the conduction-band bottom. (+1/0) lies 2.22 eV above the valence-band top and 0.22 eV below the conduction-band bottom. No negative state was found to be stable in the gap (though the crossing (0/−1) lies only 0.28 eV inside the conduction band).", "Counting from the valence-band top, the study from r²SCAN's energies, in HSE06's gap of 2.2 eV, has (+4/+3) at 0.90 eV; (+3/+2) at 1.30 eV; (+2/+1) at 1.75 eV; (+1/0) at 2.17 eV. That puts (+4/+3) 1.33 eV, (+3/+2) 0.92 eV, (+2/+1) 0.48 eV and (+1/0) 0.06 eV below HSE06's conduction-band bottom.", "At a charge of +4, it has 4 C at 1.91 Å. At a charge of +3, with one unpaired electron, it has 4 C at 1.93 Å. At a charge of +2, with two unpaired electrons, it has 4 C at 1.91 to 2.00 Å. At a charge of +1, with one unpaired electron and 37% of the atoms' spin on one Ti, it has 4 C at 1.89 to 2.02 Å. At a charge of 0, it has 4 C at 1.89 to 2.05 Å.", "The defect's own relaxation in DD-RSH-CAM gained 0.01 eV at +4, 0.01 eV at +3, 0.02 eV at +2, 0.02 eV at +1, 0.02 eV at 0, 0.02 eV at −1 and 0.02 eV at −2.", "At a charge of +2 the defect can capture a hole from the valence-band top, which frees 1.34 eV. The atoms then move, by 0.6 amu^½ Å in mass-weighted distance, and give 0.25 eV to phonons, so the emission peaks at 1.09 eV. Of that relaxation, 0.09 eV is the correction for the cell's size, mostly for the ions' polarisation beyond it. The motion and its forces are only those within the cell. By the forces that set off that motion, the phonons' mean energy is 94 meV, and so the Huang–Rhys factor is 2.6. That makes the band 0.36 eV wide at half its height in the cold, and 0.37 eV at 300 K. The two states' parabolas cross 1.2 eV up, which is the classical barrier to capture without light. Any error in DD-RSH-CAM's gap passes into these energies. Stiff modes rule the phonons' mean energy, so the Huang–Rhys factor is a lower bound. This isn't the light of a transition within Ti's own d or f shells, which wasn't calculated. This hybrid's light, as it's calculated here, wasn't checked against measurement.", "Where Ti has a partly filled d or f shell, its levels are less sure, since its starting structures and spins come from semilocal functionals, and a hybrid too can misplace such a shell."]}, "run_times": ["HSE06 single point, with a search for lower states, in our DFT code (72 atoms): 85 s on 8 vCPUs (AMD EPYC).", "HSE06 relaxation, with a search for lower states, in our DFT code (72 atoms): 34 s on 8 vCPUs (AMD EPYC).", "HSE06 band edges of the host in our DFT code (2 atoms): 5 s on 16 vCPUs (AMD EPYC).", "HSE06 relaxation, with a search for lower states, in our DFT code, 12 runs (73 atoms): 13 to 42 s each on one H200.", "DD-RSH-CAM single point, with a search for lower states, in our DFT code (72 atoms): 107 s on 8 vCPUs (AMD EPYC).", "DD-RSH-CAM relaxation, with a search for lower states, in our DFT code (72 atoms): 48 s on 8 vCPUs (AMD EPYC).", "DD-RSH-CAM band edges of the host in our DFT code (2 atoms): 7 s on 16 vCPUs (AMD EPYC).", "DD-RSH-CAM relaxation, with a search for lower states, in our DFT code, 12 runs (73 atoms): 22 to 48 s each on one H200.", "HSE06 single point, with a search for lower states, in our DFT code (73 atoms): 17 s on one H200.", "DD-RSH-CAM single point, with a search for lower states, in our DFT code (73 atoms): 21 s on one H200.", "HSE06 single point of a reference in our DFT code (2 atoms): 27 s on 8 vCPUs (AMD EPYC).", "r²SCAN single point, with a search for lower states, in our DFT code, 6 runs (72 to 73 atoms): 36 to 106 s each on 8 vCPUs (AMD EPYC).", "r²SCAN single point of a reference in our DFT code (2 atoms): 8 s on 8 vCPUs (AMD EPYC).", "G₀W₀ of the host in our DFT code (2 atoms): 5 s on 16 vCPUs (AMD EPYC).", "G₀W₀ of a doped supercell in our DFT code, 2 runs (73 atoms): 38 to 43 s each on 16 vCPUs (AMD EPYC)."]}